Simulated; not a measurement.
{"fragment": "CH2NCCH", "formula": "C3H3N", "face": "θ-CuAl₂(101)", "about": "Part of a network of reactions for the thermal atomic layer deposition of CuAl2 on itself. The slab was cut from the crystal at rev-vdW-DF2's lattice (a = 6.044, c = 4.870 Å), and is 6.3 Å thick, with its lowest 42% of atoms held and Al and Cu outermost. In rev-vdW-DF2 its surface energy is 20% above that of the lowest face that was tried, (001), at chemical potentials midway between those of the film's equilibria with its two neighbouring solids. In rev-vdW-DF2's tests of this slab with Cl, CO and an adatom, a finer k-mesh than the energies' moved an energy of adsorption by up to 0.03 eV (2.5%), a wider cell (where the site was the same) by 0.01 eV (1.1%), and more held layers by 0.11 eV (10.4%), where the percentages are of those energies' mean size. By rev-vdW-DF2's static energies this ending would take up more Al even at the film's Al-poor limit, so a lone fragment here binds to a face that would probably be partly covered. The film is taken to be this form of the crystal, though it may grow in another, or be amorphous.", "method": "Plane-wave PAW DFT. rev-vdW-DF2 made the structures and vibrations, from starts that learned potentials proposed, and r²SCAN+rVV10, optB88-vdW and RPBE are single points on those structures. optB88-vdW is close kin to rev-vdW-DF2, so their agreement shows little, and RPBE has no dispersion, so it binds large fragments too weakly. A star marks what is adsorbed. Each fragment is alone in its cell on a clean face, where a film that grows is crowded and rough. Energies are electronic, with no zero-point energy unless they say so. The slab is Al48Cu24, with its lowest 30 atoms held, in a cell of 1.41 nm² by 22.5 Å, with a dipole correction. Its k-mesh is 2×2 shifted for structures and 3×3 shifted for energies, which are extrapolated from a Gaussian smearing of 0.2 eV. Each energy had a search for lower electronic states. rev-vdW-DF2's also tested for a magnet, and the other methods have spin only where it found one. Free molecules and solids were relaxed in rev-vdW-DF2 too, in cells and meshes of their own, and each method has one cutoff for them and the slab. Atoms count as bonded within 1.22 times the sum of their covalent radii plus 0.1 Å, and hollows of different stacking aren't told apart. Wavenumbers are with the slab held still, so by the reduced mass the stretch of a bond to one of its atoms is too low, by up to about half where that atom is much the lighter.", "search": "The learned potential PET-MAD relaxed 112 starts, which were made by docking it at random sites. It then tried 64 changes to the lowest. Another learned potential relaxed 144 more starts. DFT relaxed 5 of the proposed structures.", "known_errors": ["Against 9 binding energies of H, O and small molecules on Ru, Rh and Ir, derived from measurements, the mean absolute error was 0.33 eV (29% of the mean size) in rev-vdW-DF2, 0.49 (43%) in r²SCAN+rVV10, 0.33 (29%) in optB88-vdW and 0.29 (25%) in RPBE. In rev-vdW-DF2, all of them were too strong. RPBE's error is mostly that of NH₃ and two alkanes, which it binds too weakly or not at all. In rev-vdW-DF2, 7 differences between them of over 0.2 eV (0.61 on average) were 25% off, and 100% had the right sign. So rev-vdW-DF2 missed our pass mark (0.2 eV and 25%, with differences under 50% off and 85% right in sign). Trends between faces are barely tested. No measured case had a halogen, a precursor or a large ligand, or was on Mo or a compound.", "A random 75 early fragments were searched again, about three times as hard and from another seed. In rev-vdW-DF2 that found a state over 0.1 eV lower (3% of a mean formation energy) in 6 of them, by at most 0.8 eV. The larger ones among them had had about 50 to 65 starts on PET-MAD, where later ones have 112."], "adsorption_energy_eV": {"reaction": "CH2NCCH(g) → CH2NCCH*", "rev-vdW-DF2": -2.61, "r²SCAN+rVV10": -3.0, "optB88-vdW": -2.63, "RPBE": -1.64, "range": "1.36 eV, 55% of their mean size (0.39 eV without RPBE)", "signs": "agree"}, "formation_energy_eV": {"reaction": "3 CH4(g) + NH3(g) → CH2NCCH* + 6 H2(g)", "rev-vdW-DF2": 4.64, "r²SCAN+rVV10": 5.02, "optB88-vdW": 4.5, "RPBE": 5.83, "range": "1.33 eV, 27% of their mean size (0.52 eV without RPBE)", "signs": "agree"}, "desorption": {"about": "Whole, by detailed balance with an ideal gas, assuming that every collision sticks with no barrier, on 15 sites a nm². It may react sooner. The adsorbate's atoms vibrate harmonically on a rigid slab, with imaginary modes and those under 50 cm⁻¹ raised to that, which understates the entropy of what is loosely bound.", "°C": [200, 300, 400], "rev-vdW-DF2_zero_point_change_on_adsorbing_eV": 0.06, "free_energy_of_adsorption_at_10_Pa_eV": {"rev-vdW-DF2": [-1.17, -0.88, -0.59], "r²SCAN+rVV10": [-1.56, -1.27, -0.98], "optB88-vdW": [-1.19, -0.89, -0.6], "RPBE": [-0.2, 0.09, 0.38]}, "log10_rate_constant_per_s": {"rev-vdW-DF2": [-8.4, -3.7, -0.4], "r²SCAN+rVV10": [-12.6, -7.1, -3.4], "optB88-vdW": [-8.6, -3.8, -0.5], "RPBE": [1.9, 4.8, 6.8], "range": [14.5, 11.9, 10.2], "range_without_RPBE": [4.2, 3.4, 3.0]}}, "in_rev-vdW-DF2": {"bonded": "C to 1 Al and 1 Cu; N to 1 Al; C to 1 Al", "bonds_to_the_slab_Å": {"C1–Al(s)": [2.05], "C1–Cu(s)": [2.25], "N4–Al(s)": [2.15], "C5–Al(s)": [2.06]}, "own_bonds_Å": {"C1–H2": 1.09, "C1–C3": 1.32, "C3–N4": 1.25, "N4–C5": 1.47, "C5–H6": 1.1, "C5–H7": 1.1}, "bader_charge_e": -1.52, "bader_charges_e": {"C1": -0.48, "H2": 0.1, "C3": 0.46, "N4": -1.39, "C5": -0.26, "H6": 0.03, "H7": 0.03}, "work_function_eV": {"clean": 4.6, "with_it": 4.19}, "d_band_centre_of_the_bonded_atoms_when_clean_eV": -3.3, "largest_move_of_a_slab_atom_Å": 0.31, "wavenumbers_cm-1": "126 152 219 228 250 354 452 509 525 636 705 836 987 1068 1138 1244 1399 1888 2940 3006 3057", "poses_and_their_eV_above_it_on_the_structures_mesh": [["C to 1 Al and 1 Cu; N to 1 Al; C to 1 Al", 0.0], ["C to 1 Al and 1 Cu; C to 1 Al", 0.02], ["C to 1 Al and 1 Cu (×2); N to 1 Al", 0.05]], "structure_Å": "C1 0.00 0.00 1.49; H2 0.65 0.35 2.30; C3 -0.56 -1.19 1.56; N4 -1.07 -2.32 1.36; C5 -2.44 -2.68 1.72; H6 -2.43 -3.70 2.13; H7 -2.85 -1.99 2.47; Cu(s) 1.09 -0.81 -0.31; Al(s) -0.57 1.23 -0.05; Al(s) -0.18 -3.16 -0.41; Al(s) -3.52 -2.58 -0.04"}, "run_times": ["a search for a fragment's poses with the learned potential PET-MAD (79 atoms): 343 s on 16 vCPUs (Intel Xeon).", "relaxations with a learned potential, and not DFT (79 atoms): 8 s on one shared H100.", "rev-vdW-DF2 relaxation of a slab, 6 runs (72 to 79 atoms): 53 to 172 s each on 16 vCPUs (AMD EPYC, Intel Xeon).", "rev-vdW-DF2 single point on a slab, with a search for lower electronic states, 4 runs (72 to 79 atoms): 18 to 339 s each on 16 vCPUs (AMD EPYC, Intel Xeon).", "r²SCAN+rVV10 single point on a slab, with a search for lower electronic states, 2 runs (72 to 79 atoms): 152 to 184 s each on 16 vCPUs (AMD EPYC, Intel Xeon).", "optB88-vdW single point on a slab, with a search for lower electronic states, 2 runs (72 to 79 atoms): 28 to 45 s each on 16 vCPUs (AMD EPYC).", "RPBE single point on a slab, with a search for lower electronic states, 2 runs (72 to 79 atoms): 21 to 32 s each on 16 vCPUs (AMD EPYC).", "rev-vdW-DF2 force constants of an adsorbate by finite differences in the DFT code, 2 runs (79 atoms): 225 to 888 s each on 16 vCPUs (AMD EPYC, Intel Xeon)."]}